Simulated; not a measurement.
{"material": "Zr₃In on ZnTe(110)", "family": "metallic compounds on III–V and II–VI semiconductors", "design": {"semiconductor": "ZnTe", "face": "(110)", "contact": "Zr3In"}, "name": "Zr₃In on ZnTe(110)", "semiconductor": "ZnTe", "semiconductor_face": "(110)", "contact": "Zr3In", "contact_structure": "relaxed from COD 1539279", "contact_space_group": "Pm-3m", "spin": "none, so any magnetic order is left out", "terminating_element": null, "segregated_element": null, "method": "Periodic cells of alternating semiconductor and contact, each with two interfaces and its own orientation of the contact, which takes the strain. The learned potential PET-MAD chose each cell's endings and arrangement. Our DFT code then relaxed all but the semiconductor's middle in r²SCAN (PAW, 480 eV). A barrier joins r²SCAN's Fermi level to the bulk's HSE06 band edges through the electrostatic potential in that middle, with spin–orbit coupling in the valence edge. It and the interface energy are means of the cell's two interfaces. The interface energy is against the bulk semiconductor and the strained contact, whose strain energy is the learned potential's, at the chemical potentials given, which are in the middle of any range that is left free, and against the pure element for any added atoms. That with no reservoir has each cell at the potentials that favour it least, of those that the two crystals allow. A relaxation has settled once its forces are under 0.12 eV/Å and the next step promises under 0.03 eV, or once they are under 0.35 eV/Å and two steps have gained under 0.03 eV.", "check_against_measurements": {"summary": "This method failed its comparison with measurements on such contacts. Against 47 published barriers of cleanly laid contacts on III–V crystals, nearly all pure metals and two on an antimony-covered face, it was 0.30 eV off (root mean square), and 0.19 eV too low on average. The difference between two contacts on one crystal was 0.22 eV off, which is worse than the 0.17 eV of predicting none, though the difference between two semiconductors under one metal did beat that. These compounds, the ordered alloys and interface energies are unchecked. So these values are this method's, and aren't known to be a real contact's.", "properties": {}}, "notes": ["every interface is clean and at 0 K; the search lets the outer 3 to 4 Å of each crystal mix, which for a reactive metal can take up most or all of the contact, as that may be only 11 Å thick", "the search is short and can miss the lowest arrangement, and the barriers have no image lowering or band bending", "the k-mesh is shifted to leave out the zone's centre, so states at a band's very edge aren't sampled; a negative barrier means that the Fermi level lies in the band, and its size is rough", "VASP supplied the band edges' small steps from the k-mesh to the true extrema, and the spin–orbit shift", "the comparison with measurements above has no II–VI crystal; in a separate one, electron barriers on ZnS, ZnTe and CdTe were nearly 0.4 eV too low"], "caution": "Some of these results are doubtful; see the notes after them.", "electron_barrier_eV": 1.11, "hole_barrier_eV": 0.85, "hse06_band_gap_eV": 1.96, "interface_energy_J_per_m2": -0.28, "interface_energy_with_no_reservoir_J_per_m2": 0.28, "values_are": "means over the cells", "cells_without_a_result": 0, "barrier_standard_error_eV": 0.77, "barrier_standard_error_is": "from the difference between a cell's two interfaces", "chemical_potentials_against_the_elements_eV": {"Zn": -0.57, "Te": -0.57, "Zr": -0.2, "In": -0.61}, "cells": [{"contact_face": "(110)", "contact_strains_percent": [-3.2, -3.2], "area_angstrom2": 52.9, "formula": "In8Te26Zn21Zr28", "electron_barrier_eV": 1.11, "hole_barrier_eV": 0.85, "interface_energy_J_per_m2": -0.28, "rough_electron_barriers_at_the_semiconductors_upper_and_lower_faces_from_the_field_in_its_middle_eV": [0.34, 1.88], "k_mesh": [4, 4, 1], "largest_force_eV_per_angstrom": 0.077, "relaxation_settled": true, "thickest_mixed_layer_angstrom": 0.0, "contact_atoms": 36, "contact_atoms_over_3.6_angstrom_from_the_semiconductors": 23, "structure_from_the_learned_potential": {"lattice_angstrom": [[4.324, 6.115, 0.0], [-4.324, 6.115, 0.0], [0.01, -3.466, 40.533]], "species": ["Zr", "Zr", "Zr", "Zr", "Zr", "Zr", "In", "In", "Zr", "Zr", "Zr", "Zr", "Te", "Te", "Zn", "Te", "Te", "Te", "Te", "Zn", "Zn", "Zn", "Zn", "Te", "Te", "Te", "Te", "Zn", "Zn", "Te", "Te", "Zn", "Zn", "Te", "Te", "Zn", "Zn", "Te", "Te", "Zn", "Zn", "Te", "Te", "Zn", "Zn", "Te", "Te", "Zn", "Zn", "Te", "Te", "Zn", "Zn", "Zn", "Zn", "Te", "Te", "Te", "Te", "Zr", "Zr", "Zr", "Zr", "In", "In", "Zr", "Zr", "Zr", "Zr", "Zr", "Zr", "In", "In", "Zr", "Zr", "Zr", "Zr", "Zr", "Zr", "In", "In", "Zr", "Zr"], "cartesian_positions_angstrom": [[-2.15, 3.384, -17.99], [2.173, 6.47, -17.984], [-2.164, 6.471, -17.984], [2.16, 3.384, -17.989], [0.006, 11.029, -16.506], [0.004, 4.938, -16.505], [0.006, 7.985, -16.319], [0.007, 1.868, -16.292], [2.189, 3.38, -14.628], [-2.173, 3.38, -14.629], [-2.131, 6.471, -14.621], [2.142, 6.47, -14.622], [0.005, 11.05, -13.449], [0.005, 4.914, -13.448], [0.005, 1.85, -13.214], [1.979, 7.981, -12.103], [-1.969, 7.982, -12.099], [0.001, 4.689, -9.806], [0.001, 10.835, -9.797], [2.17, 3.281, -9.522], [-2.168, 3.282, -9.521], [-0.0, 6.093, -7.602], [-0.0, 12.224, -7.589], [-2.158, 7.638, -7.559], [2.156, 7.638, -7.559], [0.0, 10.701, -5.405], [0.0, 4.586, -5.405], [2.162, 3.057, -5.405], [-2.162, 3.057, -5.405], [-2.162, 7.643, -3.243], [2.162, 7.643, -3.243], [-4.324, 6.115, -3.243], [0.0, 6.115, -3.243], [0.0, 10.701, -1.081], [0.0, 4.586, -1.081], [-2.162, 9.172, -1.081], [-2.162, 3.057, -1.081], [-2.162, 7.643, 1.081], [2.162, 7.643, 1.081], [-4.324, 6.115, 1.081], [0.0, 6.115, 1.081], [0.0, 10.701, 3.243], [0.0, 4.586, 3.243], [-2.162, 9.172, 3.243], [-2.162, 3.057, 3.243], [-2.162, 7.643, 5.405], [2.162, 7.643, 5.405], [-4.324, 6.115, 5.405], [0.0, 6.115, 5.405], [0.004, 4.56, 7.535], [0.004, 10.677, 7.535], [2.166, 9.16, 7.559], [-2.156, 9.16, 7.559], [0.011, 0.166, 9.505], [0.012, 6.27, 9.511], [-2.15, 7.688, 9.939], [2.168, 7.69, 9.939], [0.008, 4.412, 11.447], [0.006, 10.546, 11.447], [2.164, 9.05, 12.691], [-2.142, 9.047, 12.691], [2.159, 6.032, 12.702], [-2.146, 6.029, 12.702], [0.009, 1.448, 14.314], [0.009, 7.562, 14.324], [0.01, 4.514, 14.493], [0.008, 10.63, 14.494], [-2.152, 6.059, 15.999], [2.174, 6.06, 16.0], [-2.153, 9.085, 16.003], [2.173, 9.086, 16.003], [0.012, 4.518, 17.655], [0.012, 10.632, 17.656], [0.012, 7.575, 17.616], [0.012, 1.461, 17.616], [2.174, 6.048, 19.27], [-2.15, 6.047, 19.27], [-2.149, 9.107, 19.27], [2.175, 9.107, 19.27], [0.014, 1.463, 20.881], [0.014, 7.576, 20.881], [0.014, 4.52, 20.939], [0.014, 10.635, 20.935]]}, "structure_relaxed_in_r2scan": {"lattice_angstrom": [[4.324, 6.115, 0.0], [-4.324, 6.115, 0.0], [0.008, -3.462, 40.455]], "species": ["Zr", "Zr", "Zr", "Zr", "Zr", "Zr", "In", "In", "Zr", "Zr", "Zr", "Zr", "Te", "Te", "Zn", "Te", "Te", "Te", "Te", "Zn", "Zn", "Zn", "Zn", "Te", "Te", "Te", "Te", "Zn", "Zn", "Te", "Te", "Zn", "Zn", "Te", "Te", "Zn", "Zn", "Te", "Te", "Zn", "Zn", "Te", "Te", "Zn", "Zn", "Te", "Te", "Zn", "Zn", "Te", "Te", "Zn", "Zn", "Zn", "Zn", "Te", "Te", "Te", "Te", "Zr", "Zr", "Zr", "Zr", "In", "In", "Zr", "Zr", "Zr", "Zr", "Zr", "Zr", "In", "In", "Zr", "Zr", "Zr", "Zr", "Zr", "Zr", "In", "In", "Zr", "Zr"], "cartesian_positions_angstrom": [[-2.141, 3.391, -17.986], [2.183, 6.456, -17.981], [-2.176, 6.456, -17.982], [2.147, 3.391, -17.985], [0.004, 10.991, -16.509], [0.003, 4.97, -16.51], [0.003, 7.979, -16.311], [0.003, 1.864, -16.322], [2.137, 3.372, -14.636], [-2.131, 3.372, -14.636], [-2.187, 6.47, -14.63], [2.193, 6.469, -14.629], [0.003, 11.01, -13.42], [0.003, 4.94, -13.42], [0.003, 1.867, -13.179], [1.952, 7.976, -12.098], [-1.946, 7.976, -12.098], [-0.0, 4.694, -9.804], [-0.001, 10.852, -9.793], [2.171, 3.297, -9.505], [-2.172, 3.298, -9.504], [-0.0, 6.091, -7.604], [-0.0, 12.226, -7.59], [-2.155, 7.64, -7.551], [2.154, 7.64, -7.551], [0.0, 10.701, -5.405], [0.0, 4.586, -5.405], [2.162, 3.057, -5.405], [-2.162, 3.057, -5.405], [-2.162, 7.643, -3.243], [2.162, 7.643, -3.243], [-4.324, 6.115, -3.243], [0.0, 6.115, -3.243], [0.0, 10.701, -1.081], [0.0, 4.586, -1.081], [-2.162, 9.172, -1.081], [-2.162, 3.057, -1.081], [-2.162, 7.643, 1.081], [2.162, 7.643, 1.081], [-4.324, 6.115, 1.081], [0.0, 6.115, 1.081], [0.0, 10.701, 3.243], [0.0, 4.586, 3.243], [-2.162, 9.172, 3.243], [-2.162, 3.057, 3.243], [-2.162, 7.643, 5.405], [2.162, 7.643, 5.405], [-4.324, 6.115, 5.405], [0.0, 6.115, 5.405], [0.004, 4.566, 7.529], [0.004, 10.679, 7.53], [2.167, 9.15, 7.59], [-2.158, 9.15, 7.59], [0.009, 0.146, 9.529], [0.009, 6.27, 9.522], [-2.156, 7.699, 9.919], [2.173, 7.698, 9.92], [0.009, 4.428, 11.442], [0.01, 10.525, 11.446], [2.184, 9.023, 12.724], [-2.164, 9.023, 12.723], [2.179, 6.018, 12.761], [-2.16, 6.019, 12.761], [0.01, 1.45, 14.324], [0.01, 7.566, 14.311], [0.011, 4.513, 14.522], [0.01, 10.626, 14.526], [-2.147, 6.061, 16.002], [2.169, 6.061, 16.002], [-2.152, 9.083, 16.017], [2.174, 9.083, 16.017], [0.011, 4.516, 17.639], [0.011, 10.631, 17.632], [0.011, 7.575, 17.644], [0.012, 1.46, 17.644], [2.172, 6.042, 19.236], [-2.149, 6.042, 19.236], [-2.152, 9.109, 19.237], [2.175, 9.109, 19.237], [0.011, 1.464, 20.842], [0.011, 7.576, 20.843], [0.012, 4.521, 20.854], [0.011, 10.636, 20.822]]}}], "notes_on_the_results": {"notes": ["in cell 1 the two interfaces together are rich in the semiconductor's anions, as the search could choose among a face's endings and add atoms; a real contact with fewer to draw on could have another barrier", "a negative interface energy may mean that the two crystals gain by reacting, or may come from where a free chemical potential was put in its range. The barrier is that of the arrangements found, and another search could give a different one", "the search could add or remove atoms at the chemical potentials given, as if from a reservoir, and the interface energy includes what that gained; had the two crystals been their only source, with pure elements left over, the same cells would give 0.28 J/m², or less if those elements reacted in turn", "the calculated gap is 0.2 to 0.4 eV narrower than the measured one"]}, "run_times": ["structure search with the learned potential PET-MAD, 3 runs (83 to 137 atoms): 494 to 783 s each on 16 vCPUs (AMD EPYC).", "r²SCAN relaxation in our DFT code (83 atoms): 74 s on 16 vCPUs (AMD EPYC).", "r²SCAN single point in our DFT code (83 atoms): 294 s on 16 vCPUs (AMD EPYC)."]}